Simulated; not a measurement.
{"what": "The passage of one Re atom through graphene with a four-atom hole (one C and its three neighbours).", "series": ["Metals through graphene with a four-atom hole (one C and its three neighbours) (the metal changes)", "Re through openings in graphene (the opening changes)"], "method": "Plane-wave PAW DFT in our DFT code, with a smooth cutoff about 420 eV, Gaussian smearing of 0.05 eV, a dipole correction and a search for lower electronic states at each minimum and top. Structures, and every value that names no other method, are from r²SCAN+rVV10 on a shifted 2×2 k-mesh, at its own lattice constant. The values of HSE06+rVV10, rev-vdW-DF2, RPBE are single points at those structures, and not their own minima or saddles. HSE06's rVV10 has our DFT code's own fitted damping. RPBE has no dispersion. Each value under energies includes the change that r²SCAN+rVV10 gave on a shifted 4×4 k-mesh. The periodic cell is neutral, with one guest, and the sheet free-standing, with no substrate, metal film or field. Energies are static, with no zero-point or thermal terms, and with collinear spin and no spin–orbit coupling.", "search": "The learned potential PET-MAD-S 1.6 proposed the structures: it dropped the atom on up to ten spots of each face (or of one, where they're alike) and put it at 16 random places in the sheet, all within 3.0 Å of the defect's middle. The minima and tops given here were then relaxed in r²SCAN+rVV10, with every atom free and the cell fixed, the tops by a climbing elastic band. The atom was also dropped into the widest channel in r²SCAN+rVV10 itself. The path is the lowest over all those hops, which may be joined through copies by symmetry. Hops that looked far lower than the highest weren't climbed. No path was tried on which the atom stays behind in place of one of the sheet's, so a lower route may exist.", "lab_check": "The barriers are unchecked, as we found no measured one for a metal's passage through a known opening. Against related measurements, mostly on supported sheets or bulk crystals, r²SCAN+rVV10 missed two of our marks. Taking a top under the free atom's energy plus 0.3 eV as passable, it gave 4 of 5 reported outcomes (3 of them inferred with DFT's help), but not the only one that was blocked, Au at bilayer silica. For K on graphene it gave a binding 46% (0.46 eV) stronger, and a height just over 7% lower, than those on graphite, against marks of 25% and 7%. It met our marks on 6 bond lengths in graphene's holes (1.2% off on average; 4 are EXAFS fits of N-doped carbon powders) and on adatoms' sites and magnetism (5 of 6 right, but not Co's site).", "known_errors": "The search can miss a lower path or minimum. A second one, with other random starts and twice the effort, moved 5 of 58 random cases' barriers by over 0.1 eV: one down by 0.4 eV (53%), and four up by 8 to 14%. Another learned potential led DFT to a barrier over 0.1 eV lower in 2 of 27 (by 4 to 5%), and to such a deeper minimum in 1 of 28 (by 7% of its binding). Cells about twice as large moved 10 barriers by 0.05 eV on average (1.5% of their mean, but 45% of the smallest), and their binding energies by up to 7%, though the cases that depend most on the k-mesh weren't among them. In 4 cases VASP, on the same structures, differed by up to 0.02 eV in the barrier (at most 8%) and up to 0.13 eV in the binding energy (29% of that one).", "definitions": "A minimum counts if the guest has pulled none of the sheet's atoms from its place and lies within 3.8 Å of the defect's axis, or else only where no other was found. A landing is the lowest such one that an atom dropped from that side relaxed into, which can lie within the sheet, or at which the proposed paths stopped at over 0.5 Å from the middle on that side, if the way from there has the same top. A barrier is the path's top over that landing, so it leaves out the energy to get away again afterwards. The binding energy is the free atom's and the empty sheet's, less that of the deepest minimum that counts, which needn't lie on the path. A height is over the sheet's middle plane, as that lies about the atom. The solid metal is hcp Re.", "empty_sheet": {"cell": "C68", "unstrained_lattice_constant_A": 2.455, "faces_are_alike": true, "widest_straight_channel_radius_to_the_nuclei_A": 2.25, "buckling_A": 0.0, "cell_moment_muB": {"r²SCAN+rVV10": 1.0, "HSE06+rVV10": 1.0, "rev-vdW-DF2": 0.0, "RPBE": 0.0}, "about_the_moments": "On the finer k-mesh r²SCAN+rVV10 gives the cell 1.22 μB, so these moments, and the splitting of any levels, come partly from the coarser one.", "work_function_of_the_upper_face_eV": 4.83, "about": "This is the lowest form that was found from starts near the plain cut. One whose atoms have hopped to other sites could be lower.", "largest_move_as_the_opening_relaxed_A": 0.43}, "free_atom_moment_muB": {"r²SCAN+rVV10": 5.0, "HSE06+rVV10": 5.0, "rev-vdW-DF2": 5.0, "RPBE": 5.0}, "outcome": "From above the atom relaxes as far as it does from below, so no barrier was found on the way in. What holds it back is the depth of its minimum. In r²SCAN+rVV10 the opening holds the atom 6.3 eV more tightly than the perfect sheet does, so getting away costs more than passing.", "energies": {"barrier_from_above_eV": {"r²SCAN+rVV10": 0.0}, "binding_energy_eV": {"r²SCAN+rVV10": 6.49, "HSE06+rVV10": 6.37, "rev-vdW-DF2": 5.96, "RPBE": 4.76}, "deepest_minimum_over_the_solid_metal_eV": {"r²SCAN+rVV10": 1.47}, "deepest_minimum_over_an_adatom_on_the_perfect_sheet_eV": {"r²SCAN+rVV10": -6.33, "HSE06+rVV10": -6.37, "rev-vdW-DF2": -5.91, "RPBE": -5.31}}, "agreement": {"binding_energy": "The 4 functionals span 1.73 eV (27% of r²SCAN+rVV10's value), and agree on the sign."}, "landing_from_above": {"height_A": 0.0, "nearest_neighbours_A": {"C": [2.05, 2.05, 2.26, 2.26]}, "guest_hirshfeld_moment_muB": 2.16, "guest_bader_charge_e": 1.27, "sheet_bonds_opened": ["C–C from 1.73 to 2.49 Å", "C–C from 1.74 to 2.49 Å"], "largest_move_of_a_sheet_atom_A": 0.65, "cell_moment_muB": {"r²SCAN+rVV10": 1.0, "HSE06+rVV10": 1.0, "rev-vdW-DF2": 1.94, "RPBE": 1.92}, "about_the_moments": "On the finer k-mesh r²SCAN+rVV10 gives the cell 1.25 μB, so these moments, and the splitting of any levels, come partly from the coarser one.", "work_function_of_the_upper_face_eV": 4.56}, "structures": {"about": "Cartesian positions in Å, from r²SCAN+rVV10, of the guest and of 24 of the sheet's atoms about its way.", "cell": [[14.728, 0.0, 0.0], [-7.364, 12.755, 0.0], [0.0, 0.0, 14.0]], "empty": ["C -0.87 2.08 0.00", "C -1.16 3.49 0.00", "C 2.44 -4.18 0.00", "C 1.37 -1.79 0.00", "C 2.44 -2.75 0.00", "C 2.23 -0.29 0.00", "C 3.61 -0.74 0.00", "C 0.87 2.08 0.00", "C 2.08 1.20 0.00", "C 0.00 4.28 0.00", "C 1.16 3.49 0.00", "C 3.71 -2.14 0.00", "C 3.50 2.02 0.00", "C -3.61 -0.74 0.00", "C -2.44 -4.19 0.00", "C -1.20 -4.85 0.00", "C -3.71 -2.14 0.00", "C -2.44 -2.76 0.00", "C -2.24 -0.28 0.00", "C -3.50 2.02 0.00", "C -2.09 1.21 0.00", "C 0.00 -4.04 0.00", "C -1.37 -1.79 0.00", "C 0.00 -2.41 0.00"], "landing_from_above": ["Re 0.00 -0.51 0.00", "C -0.95 2.23 0.02", "C -1.16 3.61 0.02", "C 2.43 -4.28 -0.03", "C 1.11 -2.23 -0.03", "C 2.39 -2.84 -0.02", "C 2.20 0.01 0.01", "C 3.50 -0.67 0.01", "C 0.95 2.23 0.02", "C 2.20 1.43 0.02", "C 0.00 4.39 0.01", "C 1.16 3.61 0.02", "C 3.60 -2.10 -0.01", "C 3.53 2.12 0.02", "C -3.50 -0.67 0.01", "C -2.43 -4.28 -0.03", "C -1.24 -5.06 -0.04", "C -3.60 -2.10 -0.01", "C -2.39 -2.84 -0.02", "C -2.20 0.01 0.01", "C -3.53 2.12 0.02", "C -2.20 1.42 0.02", "C 0.00 -4.43 -0.05", "C -1.11 -2.23 -0.03", "C 0.00 -3.06 -0.05"]}, "run_times": ["relaxation with r²SCAN+rVV10 in our DFT code (2 atoms): 4 s on 8 vCPUs (AMD EPYC).", "starting structures, relaxed by the learned potential PET-MAD-S 1.6 (68 atoms): 57 s on 4 vCPUs (AMD EPYC).", "r²SCAN+rVV10 relaxations in our DFT code, with searches for lower electronic states, 21 runs (68 to 69 atoms): 73 to 417 s each on 16 vCPUs (AMD EPYC).", "a search for resting places and paths, by the learned potential PET-MAD-S 1.6 (69 atoms): 177 s on 8 vCPUs (AMD EPYC).", "single points in our DFT code, with searches for lower electronic states, by r²SCAN+rVV10, rev-vdW-DF2, RPBE, 3 runs (1 to 69 atoms): 47 to 261 s each on 16 vCPUs (AMD EPYC).", "HSE06+rVV10 single point in our DFT code, started from r²SCAN+rVV10's, with searches for lower electronic states, 3 runs (1 to 69 atoms): 14 to 42 s each on one H200.", "r²SCAN+rVV10 relaxation of the solid metal in our DFT code (2 atoms): 32 s on 8 vCPUs (AMD EPYC)."]}